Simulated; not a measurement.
{"material": "amorphous Ge₃₂Sb₁₁Te₅₇", "family": "selector and phase-change alloys", "design": {"base": "Te", "second": "Sb", "second_percent": 11, "third": "Ge", "third_percent": 32, "fourth": null, "fourth_percent": 0}, "nominal_atomic_percent": {"Ge": 32.0, "Sb": 11.0, "Te": 57.0}, "method": "One cell of this glass, which learned potentials quenched from the melt and DFT then relaxed. One cell's values scatter about the glass's. The melts were cooled under a load, which was chosen to bring six trial glasses near their measured densities. So fast a quench leaves more disorder than a real glass has, and the composition may really crystallise or unmix. VASP then calculated the cells in r²SCAN+rVV10 at one k-point, without spin. A cell counts as relaxed if no force is over 0.15 eV/Å. A learned potential proposes how the ions follow a strain or a field, and directions in which it slides are pinned. That can leave one cell's modulus a fifth too high. The moduli are Voigt's averages, an upper bound. Neighbours are counted within 0.4 Å of the sum of their covalent radii but not across four-membered rings, and their means are over the atoms. The mean bond length averages each kind of bond's median. The formation energy is from the elements' crystals and molecules, whose runs had their own cutoff and k-meshes, with no correction. The electrons' responses are plain r²SCAN's. The spectrum is of independent electrons on a finer mesh, with the empty bands raised by HSE06's shift. Tauc's line is fitted where α is 100,000 to 400,000 per cm. The index is at 1550 nm, from that spectrum alone. The index leaves out the defects' absorption, below the Tauc gap or under 0.25 eV in r²SCAN. A nearly gapless cell's index can be a fifth from the others'.", "check_against_measurements": {"summary": "Against measurements on chalcogenide films and glasses, this method's mean error, and its root-mean-square error in a change, were: density 3% low and 4% (32 cases, and 1 with no value); Young's modulus 14% low and 20% (32 cases); index 7% high and 11% (18 cases); dielectric constant κ 4% high and 24% (8 cases, and 2 with no value); Tauc gap 22% low and 29% (27 cases). Over amorphous materials of all sorts, they were 1% high and 2% for 50 bond lengths, and 1% high and 13% for 53 coordination numbers. Between like materials the Tauc gap did no better than predicting no change. There were too few cases to judge dielectric constant κ. No formation energy or thermal conductivity was compared.", "properties": {"density": {"bar": "met", "least_change_taken_as_resolved": "10%"}, "Young's modulus": {"bar": "missed, with an error in a change of 20%, against a bar of 13% and 44% for predicting no change", "least_change_taken_as_resolved": "22%"}, "refractive index": {"bar": "missed, with an error in a change of 11%, against a bar of 3.5% and 22% for predicting no change", "least_change_taken_as_resolved": "13%"}, "mean bond length": {"bar": "missed, with an error in a change of 2.7% among films, against a bar of 2% and 22% for predicting no change", "least_change_taken_as_resolved": "4%"}, "mean coordination number": {"bar": "missed, with an error in a change of 13% (15% among films), against a bar of 10% and 69% for predicting no change", "least_change_taken_as_resolved": "17%"}}, "failed": {"Tauc gap, between like materials": "an error in a change of 29%, against a bar of 9% and 24% for predicting no change"}}, "atoms_in_the_cell": {"Ge": 31, "Sb": 10, "Te": 55}, "density_g_per_cm3": 5.624, "youngs_modulus_gpa": 27.862, "mean_coordination": 2.812, "mean_bond_length_angstrom": 2.764, "formation_energy_ev_per_atom": 0.045, "bulk_modulus_gpa": 20.121, "shear_modulus_gpa": 10.976, "failures": [], "structure_from_the_learned_potential": {"cubic_cell_side_angstrom": 14.45, "positions_angstrom": {"Ge": [[8.341, 4.965, 5.795], [11.563, 7.976, 5.2], [11.548, 3.034, 4.804], [1.252, 13.621, 7.15], [12.079, 8.376, 12.114], [2.384, 4.997, 12.158], [0.589, 6.314, 3.851], [11.738, 10.133, 8.393], [1.103, 8.197, 10.638], [7.542, 8.748, 12.702], [1.442, 3.29, 14.149], [6.668, 3.375, 9.741], [0.81, 13.127, 9.539], [9.575, 12.238, 13.03], [2.52, 13.254, 3.478], [5.371, 2.373, 0.658], [8.165, 11.329, 6.708], [6.864, 5.509, 13.929], [4.698, 7.803, 10.143], [8.371, 0.042, 9.765], [8.122, 1.724, 13.076], [5.369, 8.165, 1.949], [4.955, 13.112, 7.241], [8.367, 2.858, 2.459], [11.45, 5.797, 8.277], [13.272, 11.646, 9.894], [4.426, 0.584, 11.235], [0.575, 8.06, 7.057], [0.381, 0.959, 10.406], [10.43, 12.25, 1.748], [1.405, 7.252, 0.718]], "Sb": [[14.172, 2.05, 4.814], [3.479, 9.014, 12.2], [3.965, 6.117, 5.32], [13.269, 12.991, 13.719], [12.977, 4.224, 10.832], [4.707, 9.002, 7.776], [12.149, 5.024, 0.771], [8.351, 0.948, 6.16], [0.082, 1.194, 13.038], [14.239, 10.602, 2.417]], "Te": [[10.524, 4.964, 3.274], [9.747, 9.368, 3.792], [0.08, 6.43, 12.909], [7.097, 0.604, 1.26], [2.459, 11.805, 5.649], [9.2, 2.474, 10.364], [6.249, 0.879, 8.475], [12.0, 10.474, 0.594], [9.805, 13.042, 8.121], [3.009, 1.284, 4.196], [13.347, 14.188, 6.271], [6.631, 5.255, 7.861], [10.446, 5.515, 10.808], [11.29, 0.052, 0.702], [5.669, 10.528, 13.132], [5.876, 4.585, 1.917], [2.096, 9.92, 8.511], [6.734, 2.847, 4.834], [9.617, 9.926, 11.533], [7.934, 7.777, 0.695], [7.375, 13.303, 11.821], [2.712, 4.99, 2.994], [13.293, 9.974, 6.141], [1.835, 9.925, 0.63], [2.584, 2.295, 10.104], [3.917, 6.677, 13.702], [4.41, 12.419, 1.909], [7.095, 6.918, 10.815], [2.962, 1.451, 1.009], [10.613, 11.946, 4.32], [3.015, 12.35, 10.673], [12.99, 7.951, 9.524], [2.955, 1.176, 7.012], [6.322, 11.116, 8.797], [9.815, 7.613, 7.248], [5.6, 2.906, 12.552], [6.343, 7.311, 4.395], [14.182, 3.4, 1.817], [2.979, 5.945, 9.545], [14.174, 10.324, 11.983], [12.094, 2.677, 13.002], [2.888, 13.834, 13.142], [8.132, 11.522, 0.888], [9.156, 4.066, 14.165], [11.804, 13.359, 11.273], [5.39, 10.36, 3.515], [0.848, 3.771, 6.756], [2.126, 8.312, 4.776], [10.217, 0.918, 3.864], [10.258, 3.367, 7.095], [12.777, 1.938, 9.141], [13.369, 7.486, 2.24], [6.768, 13.167, 5.171], [13.413, 5.685, 5.845], [0.176, 13.486, 2.334]]}}, "structure_relaxed_by_dft": {"cubic_cell_side_angstrom": 14.575, "positions_angstrom": {"Ge": [[8.484, 5.121, 5.935], [11.641, 7.875, 5.346], [11.662, 3.154, 4.776], [1.309, 13.764, 7.243], [12.253, 8.664, 12.343], [2.239, 5.083, 12.241], [0.619, 6.0, 3.743], [11.904, 10.25, 8.444], [0.949, 8.278, 10.759], [7.73, 8.929, 12.816], [1.413, 3.481, 14.36], [6.955, 3.306, 9.85], [0.775, 13.319, 9.636], [9.626, 12.559, 13.254], [2.677, 13.302, 3.536], [5.302, 2.564, 0.439], [8.097, 11.396, 6.785], [6.952, 5.679, 13.875], [4.805, 7.805, 10.225], [8.322, 14.461, 9.906], [7.926, 1.91, 13.074], [5.592, 8.242, 1.886], [4.86, 13.223, 7.418], [8.489, 2.612, 2.593], [11.485, 5.843, 8.309], [13.407, 11.764, 9.961], [4.368, 0.48, 11.275], [0.647, 7.858, 7.159], [0.323, 1.049, 10.473], [10.603, 12.391, 1.856], [1.372, 7.383, 0.78]], "Sb": [[14.402, 1.985, 4.728], [3.561, 9.058, 12.229], [4.065, 6.002, 5.233], [13.467, 13.289, 13.85], [12.981, 4.303, 10.945], [4.732, 9.093, 7.889], [12.278, 5.328, 0.891], [8.353, 0.946, 6.296], [0.028, 1.383, 13.132], [14.39, 10.721, 2.429]], "Te": [[10.385, 4.988, 3.213], [9.954, 9.257, 3.755], [14.516, 6.583, 13.091], [6.936, 0.648, 0.987], [2.585, 11.889, 5.788], [9.387, 2.231, 10.521], [6.226, 0.895, 8.66], [12.187, 10.676, 0.593], [9.765, 13.043, 8.253], [2.942, 1.271, 4.215], [13.558, 14.306, 6.283], [6.69, 5.19, 8.014], [10.41, 5.461, 10.82], [11.562, 0.112, 0.932], [5.666, 10.48, 13.39], [6.033, 4.683, 1.842], [2.09, 9.918, 8.579], [6.851, 2.877, 4.805], [9.736, 10.27, 11.703], [8.222, 7.803, 0.607], [7.316, 13.472, 12.076], [3.175, 5.073, 2.695], [13.478, 9.807, 6.223], [1.864, 10.064, 0.65], [2.598, 2.245, 10.075], [3.813, 6.706, 13.776], [4.709, 12.56, 2.067], [7.264, 7.092, 10.936], [2.947, 1.542, 0.959], [10.582, 11.853, 4.428], [3.012, 12.527, 10.76], [12.895, 8.074, 9.731], [3.063, 1.17, 7.053], [6.327, 11.18, 8.944], [9.775, 7.625, 7.271], [5.559, 3.149, 12.375], [6.432, 7.312, 4.385], [14.19, 3.527, 1.894], [3.116, 5.901, 9.699], [14.385, 10.481, 12.064], [12.135, 2.777, 13.156], [2.832, 13.989, 13.287], [8.267, 11.753, 0.967], [9.115, 4.108, 14.17], [11.92, 13.457, 11.391], [5.544, 10.309, 3.604], [1.005, 3.773, 6.6], [2.15, 8.134, 4.88], [10.225, 0.819, 4.024], [10.32, 3.44, 7.115], [12.933, 2.11, 9.103], [13.493, 7.585, 2.364], [6.671, 13.32, 5.347], [13.48, 5.632, 5.828], [0.325, 13.577, 2.347]]}}, "run_times": ["melt and quench on a learned NEP in LAMMPS, and an anneal on PET-MAD-S 1.6, 6 runs (96 to 104 atoms): 707 to 1,125 s each on 4 vCPUs (Intel Xeon).", "r²SCAN+rVV10 relaxation in VASP, 6 runs (96 to 104 atoms): 627 to 1,550 s each on 16 vCPUs (AMD EPYC, Intel Xeon).", "r²SCAN response to a field in VASP (96 atoms): 1,140 s on 16 vCPUs (Intel Xeon).", "r²SCAN+rVV10 force constants in VASP (96 atoms): 793 s on 16 vCPUs (AMD EPYC).", "r²SCAN+rVV10 elastic constants in VASP, 6 runs (96 to 104 atoms): 1,178 to 2,056 s each on 16 vCPUs (AMD EPYC, Intel Xeon).", "HSE06 levels in VASP, 4 runs (96 to 104 atoms): 163 to 307 s each on 16 vCPUs (AMD EPYC, Intel Xeon).", "r²SCAN optical spectrum in VASP, 4 runs (96 to 104 atoms): 685 to 1,038 s each on 16 vCPUs (AMD EPYC).", "r²SCAN response to a field in VASP, with no result, 3 runs: 98 to 11,770 s each on 16 vCPUs (AMD EPYC, Intel Xeon)."]}